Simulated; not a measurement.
{"formula": "Tb4FeGa6Ge6", "space_group": "Im-3m", "property": "magnetic moments under pressure", "method": {"name": "r²SCAN, from cells of slightly less and more volume with the shape and atoms relaxed, at 0 K", "program": "our DFT code", "known_error": "In our tests of r²SCAN on three strongly magnetic metals, the net moment's fall with pressure was within 12% of the measured one in two of them, but three times too small in YFe₂, and in 29 crystals whose d ln m/d ln V was 1 or more, another meta-GGA found no magnetic order in half, and typically differed by a factor of two in the rest; none of those tests used our PAW files with 4f in the core."}, "notes": ["The remaining notes are on the crystal's structure and ground state.", "Tb is calculated as trivalent, with its 4f electrons held in the core, so their moment and levels are left out. Its PAW file is pslibrary's, regenerated with an added f projector that was set by agreement with VASP.", "r²SCAN puts the magnetic metals Cr, Fe and Co too low in energy beside many of their compounds, so one that has been made can seem unstable, most of all where that element is among its competing phases.", "r²SCAN can give a metal moments that are too large, or that the real one lacks, and can choose the wrong order."], "values": {"log_moment_slope_with_log_volume": 1.75, "hydrostatic_bulk_modulus_GPa": 82.6}, "structure": {"cell": {"a": 8.592}, "sites": [["Tb", "8c", 0.25, 0.25, 0.25], ["Fe", "2a", 0, 0, 0], ["Ga", "12d", 0.25, 0, 0.5], ["Ge", "12e", 0.2916, 0, 0]], "relaxed_in": "r²SCAN", "starting_structure": "a calculated one from the Materials Project"}, "ground_state": {"method": "r²SCAN", "program": "our DFT code", "energy_above_hull_meV_per_atom": 73, "magnetic_order_without_4f_moments": "antiferromagnetic"}, "notes_on_the_results": {"notes": ["With 2% less and more volume (steps of 0.02 in ln V), and the shape and atoms relaxed, in the same magnetic order, the pressure changes by +1.72 and −1.58 GPa, which is a bulk modulus of 82.6 GPa.", "The integral of the spin density's size, which is 0.19 μB per atom, changes by −3.69% when squeezed and by +3.32% when stretched, so d ln m/d ln V is 1.75."]}, "run_times": {"this_property": ["Our DFT code, r²SCAN relaxation in a fixed cell, 3 runs (34 atoms, 128 k-points, spin-polarised, 3 steps): 65 to 88 s each on 16 vCPUs (AMD EPYC), summing to 3.6 min."]}}